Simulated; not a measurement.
{"formula": "MoRhPt2", "space_group": "Pmm2", "property": "plasma frequency and Fermi velocity", "method": {"name": "r²SCAN", "program": "The DFT code and BoltzTraP2 26.3.1", "known_error": "In our tests on 28 metals, its plasma frequencies missed the measured ones by 13% in the median and were mostly too high, most of all in the magnets Fe and FeSn, at 1.7 and 2.6 times the measured."}, "notes": ["BoltzTraP2 interpolated the bands from 531 irreducible k-points. The sums over the Fermi surface are at 300 K, without spin–orbit coupling. The plasma frequency is Drude's, unscreened. All electrons are taken to have one mean free path λ, which isn't calculated. Correlations that make electrons heavier are left out."], "structure": {"cell": {"a": 2.737, "b": 3.914, "c": 5.538}, "sites": [["Mo", "1a", 0, 0, 0], ["Rh", "1d", 0.5, 0.5, 0.2318], ["Pt", "1a", 0, 0, 0.4864], ["Pt", "1d", 0.5, 0.5, 0.7479]], "relaxed_in": "r²SCAN", "starting_structure": "a calculated one from the Alexandria database"}, "values": {"plasma_frequency_eV": 6.45, "rms_fermi_velocity_1e5_m_per_s": 5.84, "resistivity_times_mean_free_path_1e-16_ohm_m2": 7.27, "lowest_plasma_frequency_eV": 4.73, "highest_plasma_frequency_eV": 8.11, "resistivity_times_mean_free_path_along_best_axis_1e-16_ohm_m2": 4.8, "resistivity_times_mean_free_path_along_worst_axis_1e-16_ohm_m2": 12.5}, "ground_state": {"method": "r²SCAN", "program": "dft", "energy_above_hull_meV_per_atom": 59, "magnetic_order": "none"}, "notes_on_the_results": {"notes": ["The plasma frequency is 8.11 eV along a, 6.04 along c and 4.73 along b, with a root mean square of 6.45. On their own k-mesh, these sums have 0.69 states per eV and atom at the Fermi level.", "The resistivity times λ is 4.80 × 10⁻¹⁶ Ω m² along a, 8.04 along c and 12.5 along b, with a harmonic mean of 7.27."]}, "run_times": {"this_property": ["r²SCAN single point with band energies, 3 runs (4 atoms, 700 k-points): from 24 s (bands at 212 k-points) to 28 s (bands at 531 k-points) on 4 vCPUs (Intel Xeon), summing to 78 s.", "BoltzTraP2, band interpolation and Boltzmann transport, 2 runs (4 atoms, 6 bands): 10 s (212 irreducible k-points) and 11 s (531 irreducible k-points) on 4 vCPUs (AMD EPYC).", "Together these used 6.6 vCPU-minutes."]}}